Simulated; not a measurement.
{"formula": "NiRh4Zn3", "space_group": "Pmmm", "property": "orbital make-up of the electronic states", "method": {"name": "r²SCAN, with Löwdin's projections of the states", "program": "our DFT code", "known_error": "In our tests on 61 crystals, our DFT code and VASP agreed within 0.05 eV on a centre and 1 point on a share nine times in ten, but another choice of orbitals often changes a share by 10 to 60% of itself, and typically moves a centre by 0.1 eV, or by 0.3 for an early metal's d and 0.7 for a metal's p."}, "notes": ["Our DFT code projects the states on free atoms' orbitals, made orthogonal by Löwdin's method, and our own script averages over energy, so counts and shares are approximate.", "A shell's centre is the mean energy of the middle 80% of its filled states, over all its element's atoms, and its marks are the means around their 10% and 90% points. Its count includes its share of the bonds, so a formally empty shell has one too.", "In our tests against measurement (in arXiv:1505.05245 and arXiv:2007.11150), r²SCAN put the d states of Zn and Cd 1.6 to 3.2 eV too high.", "Energies are from the Fermi level, and states are counted down to −12 eV, or −17 for Zn 3d. A shell may have gaps between its marks, so its centre is a mean and needn't be a level. Weight in a distant band can pull a mark far out, and the centre too.", "Densities of states are of both spins, and are converged to about 5%, except beside narrow peaks and in dips. Those at the Fermi level are averaged over about 0.1 eV, so beside a steep edge they take in its tail.", "The rest of the states lies in shells that aren't named, such as most elements' outer s, or in no orbital, as between the atoms. Most metals' empty p shells aren't projected on, so their neighbours' counts and shares take in part of that weight.", "The remaining notes are on the crystal's structure and ground state.", "r²SCAN can give a metal moments that are too large, or that the real one lacks, and can choose the wrong order."], "structure": {"cell": {"a": 2.975, "b": 4.193, "c": 8.405}, "sites": [["Ni", "1a", 0, 0, 0], ["Rh", "1f", 0.5, 0.5, 0], ["Rh", "1h", 0.5, 0.5, 0.5], ["Rh", "2s", 0.5, 0, 0.2445], ["Zn", "1c", 0, 0, 0.5], ["Zn", "2r", 0, 0.5, 0.249]], "relaxed_in": "r²SCAN", "starting_structure": "a calculated one from the Alexandria database"}, "values": {"filled_shells": {"Ni 3d": {"electrons_per_atom": 8.6, "centre_eV": -2.12, "lower_mark_eV": -4.0, "upper_mark_eV": -0.5}, "Rh 4d": {"electrons_per_atom": 8.6, "centre_eV": -2.14, "lower_mark_eV": -4.8, "upper_mark_eV": -0.5}, "Zn 3d": {"electrons_per_atom": 10.0, "centre_eV": -6.76, "lower_mark_eV": -7.1, "upper_mark_eV": -5.7}}, "states_at_the_fermi_level_per_eV_per_atom": 0.61, "mean_states_per_eV_per_atom_in_ranges_from_the_fermi_level": {"−1.5 to 0 eV": 1.51, "−0.3 to 0 eV": 0.97, "0 to 0.3 eV": 0.49, "0 to 1.5 eV": 0.39}, "shares_at_the_fermi_level_percent": {"Rh 4d": 63, "Ni 3d": 17, "Zn 3d": 1, "the rest": 18}, "states_at_the_fermi_level_per_eV_per_atom_of_its_element": {"Ni 3d": 0.85, "Rh 4d": 0.77, "Zn 3d": 0.022}}, "ground_state": {"method": "r²SCAN", "program": "our DFT code", "energy_above_hull_meV_per_atom": 32, "magnetic_order": "antiferromagnetic"}, "notes_on_the_results": {"notes": ["Within 1.5 eV of the Fermi level the density of states, per eV and atom and averaged over about 0.1 eV, is highest (1.91) at −0.60 eV. Within 1.5 eV of the Fermi level it is lowest (0.18) at the upper end of that range."]}, "run_times": {"this_property": ["Our DFT code, r²SCAN single point with density of states (16 atoms, 324 k-points, 1,408-point k-mesh for the density of states, spin-polarised): 2.9 min on 16 vCPUs (AMD EPYC)."]}}